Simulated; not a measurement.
{"material": "amorphous SiO₂/largely crystalline HfO₂ with an oxide layer of Bi, at 3.6×10¹⁴ cations/cm²", "family": "thinner and thicker dipole layers between amorphous silica and largely crystalline hafnia", "design": {"dopant": "Bi", "codopant": null, "share": 50, "cations": 4}, "added_cations_1e14_per_cm2": {"Bi": 3.63}, "method": "Learned potentials made this structure. NEP89 quenched the two films, and PET-MAD relaxed them, and then, with every mass set to 25 u, melted the middle of the stack at 5000 K, held it at 3200 K for 4.5 ps, cooled it to 1400 K in 9 ps and then to 100 K, and relaxed it. r²SCAN at 500 eV (PAW, Γ point, dipole correction) then relaxed it for up to 12 steps, towards 0.12 eV/Å. Atoms tagged 0 stayed where the potentials put them, and those tagged 2 moved as one body. The undoped stacks' and crystalline oxides' values were calculated beforehand in the DFT code, with the same PAW files. A threshold shift is the vacuum step of a blank, which is the same stack with a layer of HfO₂, less this stack's. The blank's layer has as many cations as this one. What HSE06 adds to the blank is taken from a blank with eight. No cell was tested for whether bonds still join the silica to the hafnia.", "check_against_measurements": "At this dose the method failed its check. With La, Al and Y, mean shifts from the blank were 0.165 V off, where predicting no shift gives 0.166, though the three came out in the measured order. From the stack with no layer, which wasn't the check's zero, they were 0.05 V off. The measured values were interpolated or scaled from other doses, and the other elements and quantities are unchecked at this one. No measured shift was compared for Bi.", "limits": "There is no silicon channel, gate metal or fixed charge, and the layer was put at the interface by hand. The potentials have no explicit long-range electrostatics. PET-MAD's energies favour large dipoles more than r²SCAN's do, so it probably exaggerates differences between layers. The slab's free faces can set its gap. The melt's height is fixed by an assumed volume for each oxide, which the added thickness mostly repeats.", "note": "This is one small glass. Its step scatters from glass to glass by 0.6 to 1.2 V, depending on the layer, so only the mean of many is a prediction. A state's shares are as the DFT code divides it among the atoms, and another division would give other shares.", "zero_of_the_shifts": "The blank only adds HfO₂ to HfO₂, which should shift nothing, yet its vacuum step lies 0.21 ± 0.05 V from that of the stack with no layer, for an unknown cause. So the zero of these shifts is unsure by about that much, and those from the blank were mostly more negative than the measured ones.", "threshold_shift_of_all_cells_V": {"mean": -0.483, "standard_error": 0.069, "cells": 128, "mean_from_the_stack_with_no_layer": -0.269}, "r2SCAN": {"vacuum_step_hafnia_less_silica_eV": -0.753, "slab_gap_eV": 3.893, "highest_filled_state_shares": {"O": 0.94, "Si": 0.0, "Hf": 0.05, "Bi": 0.01}, "lowest_empty_state_shares": {"O": 0.44, "Si": 0.02, "Hf": 0.07, "Bi": 0.47}, "threshold_shift_V": -0.644, "largest_force_left_eV_per_angstrom": 0.152, "dopants": {"Bi": {"effective_coordination_number": 3.83, "oxygen_bond_angstrom": 2.185, "share_of_its_oxygens_on_Si": 0.67, "share_of_its_oxygens_on_Hf": 0.53}}, "Si_O_Si_bridges": 42, "oxygens_on_one_Si": 13, "O_O_bonds": 0}, "structure_from_the_learned_potentials": {"cell_angstrom": [10.5, 10.5, 28.0], "elements": "O Si Si Si O O O Si O O O Si Si O Si O Si Si Si O Si O O Si O O O Si Si O O O O O Si O O Si O O Si O O O O Si O O Si O O O O Si O Si O O O Si Si O O Si O O O O O O O O O O O O O O O Hf O O O Hf O O O Hf O O Hf O Hf O O O O Hf O O O Hf O O Hf O O Hf Hf Hf O O O Hf O Hf O O O O O Hf Hf Hf Hf O O O Hf Hf O O Hf O O O Hf Hf Hf O Hf O O O Bi O Bi O O O Bi O O Bi", "tags": "0011110000011011100100011010011000111010011111001101010011111000110111101221211111121212122121112112222112212112212122121212211112221222112122211111111111", "positions_angstrom": [[3.377, 3.662, 6.11], [4.443, 4.417, 7.094], [7.375, 6.845, 9.053], [6.151, 0.341, 13.596], [8.649, 2.632, 11.612], [1.658, 6.319, 12.035], [4.053, 10.207, 8.559], [3.452, 9.07, 7.556], [10.32, 10.194, 5.924], [0.429, 7.787, 7.207], [9.6, 4.135, 7.421], [7.148, 5.324, 14.176], [4.826, 0.065, 9.914], [0.727, 4.237, 5.466], [2.463, 6.269, 13.468], [4.033, 9.808, 11.095], [0.527, 7.413, 11.652], [1.226, 7.245, 8.555], [0.24, 4.218, 8.54], [3.633, 7.374, 13.398], [5.361, 7.169, 7.038], [0.87, 9.965, 8.378], [9.397, 2.346, 5.433], [8.049, 7.089, 11.845], [0.428, 1.45, 10.342], [4.699, 8.564, 6.652], [2.911, 2.178, 13.377], [9.644, 3.925, 5.834], [10.428, 0.563, 9.054], [0.628, 8.56, 12.816], [9.06, 10.471, 9.721], [4.219, 6.012, 6.971], [7.773, 5.666, 8.066], [6.551, 6.678, 6.046], [10.222, 2.755, 11.111], [5.132, 0.738, 14.799], [10.102, 3.864, 9.942], [0.819, 9.331, 6.878], [1.586, 6.551, 14.81], [2.749, 7.837, 8.393], [1.814, 3.294, 6.313], [8.24, 8.211, 8.977], [0.883, 3.334, 12.113], [6.28, 1.566, 12.474], [7.055, 3.987, 13.197], [2.492, 3.448, 12.46], [6.019, 4.172, 6.701], [0.948, 5.666, 8.651], [7.892, 9.428, 10.017], [6.415, 10.099, 9.864], [9.992, 1.498, 7.8], [9.59, 6.672, 11.901], [1.41, 1.772, 5.902], [4.582, 3.25, 10.061], [2.364, 9.515, 6.427], [7.235, 5.285, 6.556], [5.862, 5.235, 15.167], [4.658, 1.658, 9.909], [0.714, 7.792, 10.062], [8.196, 9.983, 15.506], [7.04, 2.933, 11.956], [4.112, 3.984, 8.618], [5.928, 7.349, 8.566], [10.37, 1.303, 6.219], [7.348, 6.321, 10.576], [7.656, 0.206, 14.145], [1.483, 3.366, 7.911], [7.917, 8.692, 11.493], [7.155, 6.63, 13.12], [6.079, 3.56, 10.747], [3.378, 3.615, 11.097], [8.346, 4.826, 5.44], [9.03, 8.664, 15.065], [3.616, 5.449, 20.75], [0.115, 0.198, 20.747], [8.88, 2.129, 18.757], [7.115, 7.976, 20.56], [5.387, 6.854, 18.927], [3.585, 4.339, 16.698], [5.32, 0.328, 17.051], [5.303, 1.511, 18.866], [3.605, 1.695, 16.761], [8.535, 5.388, 14.984], [0.116, 3.975, 22.135], [10.407, 4.491, 17.21], [8.864, 2.682, 22.507], [0.779, 1.939, 16.587], [1.866, 1.312, 21.029], [3.668, 9.639, 16.886], [5.365, 7.934, 22.515], [3.616, 3.974, 22.132], [8.94, 6.773, 18.855], [5.368, 1.311, 21.03], [7.491, 4.536, 17.553], [1.813, 9.954, 14.914], [1.938, 4.135, 18.63], [3.614, 2.723, 20.546], [0.493, 8.368, 15.085], [5.27, 4.124, 18.617], [1.87, 5.122, 22.566], [3.616, 0.196, 20.744], [8.866, 6.567, 21.047], [1.865, 2.681, 22.5], [8.87, 9.332, 18.636], [1.873, 5.641, 17.216], [8.866, 10.378, 22.563], [0.117, 5.451, 20.754], [7.188, 8.327, 18.442], [0.115, 9.231, 22.142], [1.95, 0.209, 17.087], [5.706, 9.377, 13.147], [5.366, 2.68, 22.501], [0.108, 2.727, 20.548], [8.846, 5.847, 16.942], [5.366, 5.12, 22.565], [0.072, 8.325, 18.481], [0.107, 7.978, 20.561], [8.863, 7.935, 22.522], [0.173, 7.02, 16.788], [7.114, 2.724, 20.547], [0.411, 9.465, 16.8], [8.865, 1.314, 21.032], [6.978, 2.84, 18.385], [5.368, 6.563, 21.043], [7.117, 3.974, 22.135], [0.009, 1.07, 13.443], [1.888, 1.542, 18.836], [5.452, 9.392, 18.594], [5.428, 5.651, 17.23], [3.616, 9.23, 22.139], [7.118, 5.45, 20.752], [1.867, 10.377, 22.56], [0.26, 2.851, 18.37], [5.365, 10.376, 22.561], [1.863, 7.935, 22.514], [8.868, 5.122, 22.567], [3.68, 8.263, 18.457], [3.605, 2.984, 18.405], [7.116, 9.229, 22.141], [1.814, 6.802, 18.86], [1.866, 6.564, 21.043], [7.117, 0.196, 20.747], [3.614, 7.974, 20.558], [6.284, 2.175, 16.616], [9.799, 2.199, 15.028], [1.923, 9.372, 18.72], [1.81, 0.172, 12.952], [9.033, 0.684, 16.165], [3.648, 6.808, 17.031], [7.065, 6.987, 16.931], [4.907, 8.021, 11.897], [6.968, 9.668, 16.55], [2.901, 4.687, 13.459], [4.547, 2.9, 15.101]]}, "structure_after_r2SCAN": {"cell_angstrom": [10.5, 10.5, 28.0], "elements": "O Si Si Si O O O Si O O O Si Si O Si O Si Si Si O Si O O Si O O O Si Si O O O O O Si O O Si O O Si O O O O Si O O Si O O O O Si O Si O O O Si Si O O Si O O O O O O O O O O O O O O O Hf O O O Hf O O O Hf O O Hf O Hf O O O O Hf O O O Hf O O Hf O O Hf Hf Hf O O O Hf O Hf O O O O O Hf Hf Hf Hf O O O Hf Hf O O Hf O O O Hf Hf Hf O Hf O O O Bi O Bi O O O Bi O O Bi", "tags": "0011110000011011100100011010011000111010011111001101010011111000110111101221211111121212122121112112222112212112212122121212211112221222112122211111111111", "positions_angstrom": [[3.377, 3.662, 6.11], [4.443, 4.417, 7.094], [7.416, 6.9, 8.995], [6.282, 0.521, 13.366], [8.723, 2.726, 11.579], [1.87, 6.54, 11.937], [4.053, 10.207, 8.559], [3.452, 9.07, 7.556], [10.32, 10.194, 5.924], [0.429, 7.787, 7.207], [9.6, 4.135, 7.421], [7.307, 5.445, 13.971], [4.813, 0.127, 9.897], [0.727, 4.237, 5.466], [2.66, 6.434, 13.365], [4.049, 9.836, 11.08], [0.644, 7.534, 11.593], [1.226, 7.245, 8.555], [0.24, 4.218, 8.54], [3.913, 7.427, 13.336], [5.361, 7.169, 7.038], [0.87, 9.965, 8.378], [9.397, 2.346, 5.433], [8.204, 7.198, 11.762], [0.569, 1.404, 10.293], [4.699, 8.564, 6.652], [2.998, 2.319, 13.161], [9.644, 3.925, 5.834], [10.428, 0.563, 9.054], [0.768, 8.77, 12.639], [9.035, 10.566, 9.709], [4.219, 6.012, 6.971], [7.773, 5.666, 8.066], [6.551, 6.678, 6.046], [10.379, 2.673, 11.227], [5.357, 1.0, 14.596], [10.158, 3.708, 9.911], [0.819, 9.331, 6.878], [1.772, 6.819, 14.663], [2.749, 7.837, 8.393], [1.814, 3.294, 6.313], [8.208, 8.311, 8.858], [1.084, 3.671, 11.882], [6.298, 1.717, 12.229], [7.076, 4.136, 12.993], [2.628, 3.664, 12.341], [6.019, 4.172, 6.701], [0.948, 5.666, 8.651], [7.884, 9.505, 9.932], [6.399, 10.162, 9.831], [9.992, 1.498, 7.8], [9.735, 6.785, 11.943], [1.41, 1.772, 5.902], [4.691, 3.317, 10.012], [2.364, 9.515, 6.427], [7.235, 5.285, 6.556], [6.05, 5.411, 14.979], [4.589, 1.711, 9.945], [0.689, 7.848, 10.0], [8.429, 10.339, 15.153], [7.145, 3.046, 11.765], [4.112, 3.984, 8.618], [5.928, 7.349, 8.566], [10.37, 1.303, 6.219], [7.541, 6.387, 10.512], [7.833, 0.419, 13.765], [1.483, 3.366, 7.911], [8.007, 8.775, 11.395], [7.26, 6.793, 13.008], [6.248, 3.618, 10.488], [3.663, 3.904, 11.116], [8.346, 4.826, 5.44], [9.246, 8.981, 14.796], [3.859, 5.849, 20.414], [0.358, 0.598, 20.411], [9.121, 2.498, 18.405], [7.358, 8.376, 20.224], [5.637, 7.25, 18.602], [3.832, 4.684, 16.4], [5.544, 0.678, 16.741], [5.552, 1.891, 18.534], [3.842, 2.052, 16.476], [8.722, 5.47, 14.723], [0.359, 4.375, 21.8], [10.62, 4.857, 16.877], [9.107, 3.081, 22.171], [1.033, 2.346, 16.214], [2.109, 1.712, 20.694], [3.88, 9.998, 16.539], [5.608, 8.334, 22.179], [3.859, 4.373, 21.796], [9.148, 7.175, 18.522], [5.61, 1.71, 20.694], [7.736, 4.94, 17.341], [1.908, 10.372, 14.534], [2.16, 4.516, 18.306], [3.857, 3.122, 20.21], [0.698, 8.711, 14.823], [5.499, 4.492, 18.331], [2.112, 5.521, 22.23], [3.859, 0.595, 20.408], [9.109, 6.967, 20.711], [2.108, 3.081, 22.164], [9.1, 9.735, 18.309], [2.09, 6.019, 16.907], [9.109, 10.778, 22.228], [0.36, 5.851, 20.418], [7.428, 8.704, 18.104], [0.358, 9.63, 21.806], [2.183, 0.595, 16.755], [5.802, 9.538, 13.033], [5.609, 3.08, 22.166], [0.351, 3.126, 20.213], [9.053, 6.219, 16.626], [5.609, 5.52, 22.229], [0.294, 8.728, 18.172], [0.35, 8.378, 20.225], [9.106, 8.335, 22.186], [0.357, 7.402, 16.517], [7.357, 3.124, 20.211], [0.634, 9.859, 16.488], [9.108, 1.714, 20.696], [7.218, 3.214, 18.072], [5.611, 6.962, 20.707], [7.36, 4.373, 21.799], [0.128, 1.6, 12.746], [2.106, 1.93, 18.493], [5.678, 9.759, 18.259], [5.644, 6.008, 16.965], [3.859, 9.629, 21.803], [7.361, 5.849, 20.416], [2.11, 10.776, 22.225], [0.492, 3.235, 18.032], [5.608, 10.776, 22.226], [2.106, 8.334, 22.178], [9.111, 5.522, 22.232], [3.898, 8.644, 18.127], [3.831, 3.362, 18.096], [7.359, 9.628, 21.805], [2.049, 7.202, 18.53], [2.109, 6.964, 20.708], [7.36, 0.596, 20.411], [3.856, 8.374, 20.222], [6.508, 2.584, 16.274], [10.103, 2.646, 14.63], [2.16, 9.776, 18.396], [1.998, 0.448, 12.53], [9.324, 1.08, 15.654], [3.876, 7.165, 16.727], [7.289, 7.357, 16.568], [5.103, 8.105, 11.813], [7.256, 10.09, 16.266], [2.985, 4.836, 13.44], [4.825, 3.241, 14.851]]}, "run_times": ["melt and quench of 2 cells with the learned potential PET-MAD, 64 runs (154 atoms): 1,754 to 5,091 s each on 4 vCPUs (AMD EPYC, Intel Xeon).", "r²SCAN relaxation, 128 runs (154 atoms): 95 to 1,143 s each on 16 vCPUs (AMD EPYC, Intel Xeon).", "HSE06 single point, 4 runs (154 atoms): 344 to 1,081 s each on 16 vCPUs (AMD EPYC, Intel Xeon)."]}